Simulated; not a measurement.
{"formula": "Sc5Pd4Si6", "space_group": "Immm", "property": "surface energy and work function", "of": {"face": "(1 0 0)", "termination": "Sc5Pd4Si6, with Sc5Pd4Si6 at 1.99 Å beneath it as cut"}, "method": {"name": "r²SCAN on a slab", "program": "dft", "known_error": "In our r²SCAN tests, work functions were 0.2 eV too low on average and up to 0.7 (37 faces of 16 crystals), and five elements' mean surface energies within 21% of measurement; compounds' are untested."}, "notes": ["The surface stress is rough: in our test on one face of a metal, it went from 0.8 to 1.9 N/m with the mesh and the thickness.", "The cut breaks 22.4 Sc–Si (2.71 to 3.02 Å), 12.8 Sc–Pd (3.04 to 3.07 Å), 6.4 Pd–Si (2.43 Å), 3.2 Pd–Pd (2.95 Å) and 3.2 Sc–Sc (3.69 Å) bonds per nm², for the two new faces together.", "The slab is bare and stoichiometric. A learned potential (PET-OMat) chose its cut and starting positions, from which r²SCAN relaxed it. A reconstruction may have been missed, and no other thickness was tried."], "values": {"surface_energy_J_per_m2": 1.97, "work_function_eV": 4.13, "tensile_surface_stress_averaged_over_directions_N_per_m": 0.6, "outer_atoms_move_out_from_slab_middle_A": {"Sc": {"least": -0.54, "greatest": -0.04}, "Pd": -0.12, "Si": 0.06}}, "structure": {"cell": {"a": 3.983, "b": 9.465, "c": 13.208}, "sites": [["Sc", "2a", 0, 0, 0], ["Sc", "4h", 0, 0.1714, 0.5], ["Sc", "4i", 0, 0, 0.2725], ["Pd", "8l", 0, 0.2674, 0.1687], ["Si", "4j", 0.5, 0, 0.4114], ["Si", "8l", 0, 0.3761, 0.3532]], "relaxed_in": "r²SCAN", "starting_structure": "a measured one from the Crystallography Open Database", "slab": {"atoms": 90, "thickness_A": 12.0, "surface_cell": {"a": 9.46, "b": 13.21, "gamma": 90.0}}}, "ground_state": {"method": "r²SCAN", "program": "dft", "energy_above_hull_meV_per_atom": 0, "magnetic_order": "none"}, "run_times": {"this_property": ["The learned potential PET-OMat, first guess at the structure, which DFT may not use (15 atoms): 7 s on 4 vCPUs (AMD EPYC).", "The learned potential PET-OMat, screening and relaxations of candidate slabs, 3 runs (at most 112 atoms): from 38 s (1 face) to 4.1 min (15 faces) on 16 vCPUs (AMD EPYC), summing to 6.0 min.", "r²SCAN relaxation in a fixed cell, 3 runs (cell with vacuum): from 38 s (30 atoms, 40 k-points, 5 steps) to 91 s (30 atoms, 50 k-points, 6 steps) on 16 vCPUs (AMD EPYC), summing to 3.5 min.", "r²SCAN single point, 6 runs: from 35 s (30 atoms, 84 k-points, cell with vacuum) to 2.1 min (90 atoms, 30 k-points, cell with vacuum) on 16 vCPUs (AMD EPYC), summing to 7.9 min.", "Together these used 4.7 vCPU-hours.", "These runs were for 3 cuts of its faces together."]}}